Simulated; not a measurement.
{"material": "amorphous Al₃₈Y₃₂Si₃₀ oxynitride with 13% N", "nominal_atomic_percent": {"Al": 14.91, "N": 7.9, "O": 52.87, "Si": 11.77, "Y": 12.55}, "how_its_cells_were_made": "The learned potential PET-MAD-S 1.6 cooled 6 melts of about 102 atoms (starting temperature 3800 to 4300 K) at 84 to 94 K/ps, with its pressure corrected to DFT's, to 45% of their starting temperature, and then to 300 K in a few ps. VASP, in r²SCAN+rVV10 without spin, then relaxed each glass's atoms and volume at 0 K. Springs kept the hot anions from pairing. So fast a quench leaves more disorder than a real glass has, and the composition may really crystallise or unmix.", "cell": "Number 5 of 6. One cell's values scatter about the glass's.", "atoms_in_the_cell": {"Al": 15, "N": 8, "O": 54, "Si": 12, "Y": 13}, "structure": {"method": "A learned potential's quench, last relaxed in r²SCAN+rVV10 by our DFT code.", "cubic_cell_side_angstrom": 10.859, "positions_angstrom": {"Al": [[10.77, 8.72, 2.57], [4.97, 8.38, 10.32], [4.25, 2.52, 6.82], [2.14, 6.71, 9.89], [7.19, 6.61, 0.49], [3.92, 10.34, 6.12], [6.22, 3.67, 5.1], [6.92, 1.98, 3.03], [2.69, 9.13, 0.89], [10.05, 8.62, 5.89], [6.61, 0.87, 7.07], [8.06, 5.83, 6.29], [1.71, 3.46, 10.84], [4.97, 8.17, 4.34], [0.42, 4.5, 2.45]], "N": [[1.74, 8.74, 2.52], [3.37, 7.63, 0.09], [7.26, 5.6, 1.99], [3.48, 9.28, 4.68], [9.17, 4.37, 6.2], [10.2, 10.12, 1.6], [3.34, 1.2, 5.86], [8.14, 0.49, 3.16]], "O": [[10.44, 8.01, 4.18], [9.7, 0.45, 9.49], [7.86, 0.34, 5.92], [0.48, 7.12, 10.51], [5.54, 10.39, 6.72], [10.01, 4.26, 3.59], [2.23, 5.64, 5.85], [1.0, 9.1, 8.91], [1.42, 3.21, 1.75], [6.14, 2.42, 6.4], [8.5, 7.43, 5.61], [9.89, 1.89, 4.86], [0.96, 8.34, 6.36], [8.79, 6.99, 10.59], [10.15, 10.34, 5.16], [9.88, 7.29, 1.93], [7.66, 2.24, 9.68], [7.05, 2.92, 1.49], [4.76, 1.91, 8.46], [2.11, 0.56, 3.33], [6.66, 5.35, 5.34], [9.24, 4.48, 9.03], [5.73, 7.72, 8.87], [7.57, 6.46, 7.81], [9.31, 8.88, 7.53], [6.26, 8.07, 0.64], [1.24, 0.91, 8.2], [5.41, 1.06, 3.06], [2.49, 7.08, 8.21], [2.99, 2.34, 10.51], [1.57, 5.75, 2.8], [4.4, 3.74, 5.41], [0.32, 2.55, 10.15], [10.41, 4.97, 0.91], [3.9, 9.83, 2.07], [7.83, 0.05, 0.42], [6.42, 8.56, 3.4], [3.05, 9.63, 7.52], [5.47, 7.73, 5.96], [1.35, 3.19, 5.54], [4.05, 6.73, 3.8], [0.6, 4.62, 7.69], [5.2, 5.2, 8.07], [6.57, 5.47, 10.14], [2.43, 5.03, 10.46], [2.01, 10.53, 0.13], [4.83, 4.46, 1.07], [9.62, 1.83, 1.28], [7.28, 10.79, 8.55], [3.04, 3.73, 7.59], [10.1, 2.35, 7.68], [7.75, 3.02, 4.31], [5.62, 3.63, 3.35], [4.81, 10.1, 10.45]], "Si": [[6.2, 4.28, 1.95], [9.93, 4.01, 7.69], [8.92, 0.5, 4.74], [10.14, 6.53, 0.53], [8.99, 0.38, 1.68], [1.88, 8.52, 7.71], [1.81, 4.29, 6.65], [6.29, 6.17, 8.72], [9.29, 3.44, 4.77], [8.02, 0.72, 9.74], [2.78, 9.88, 3.29], [10.82, 1.56, 8.91]], "Y": [[8.76, 3.58, 0.09], [0.91, 0.97, 1.39], [3.31, 0.42, 9.32], [6.01, 10.09, 1.79], [1.76, 7.26, 4.45], [1.04, 1.12, 5.95], [3.69, 2.2, 3.87], [4.42, 5.85, 6.12], [7.03, 8.76, 7.13], [3.46, 6.06, 1.78], [4.48, 3.72, 9.68], [9.95, 8.93, 9.55], [8.12, 7.12, 3.47]]}}, "density": {"method": "The volume that VASP's r²SCAN+rVV10 gave after the learned potential's quench.", "known_error": "It was 4% from the measured density (root mean square) in 45 oxide glasses and dense films.", "g_per_cm3": 3.73}, "thermal_conductivity": {"method": "Calculated by the harmonic theory of Allen and Feldman, in r²SCAN+rVV10 without spin, by our plane-wave PAW DFT code. That relaxed the cell's atoms again at its volume, to 0.003 eV/Å, and found its force constants by perturbation theory, at 500 eV and Γ. They were interpolated to 4×4×4 wavevectors, with the long-ranged forces of the Born charges. A mode's diffusivity sums its couplings to the others by the heat flux, and we gave that sum's delta function a Gaussian's standard deviation of 1.3 meV, which is four spacings of the lower half of the modes. The modes have Bose–Einstein statistics, and the structure is frozen at every temperature. Anharmonicity, the long free paths of sound waves, any electrons' heat and a film's interfaces are left out.", "known_error": "It usually reads low, and it failed its check on films. For about 55 bulk oxide glasses at room temperature, it gave a median 0.8 of the measured value, and 0.65 to 1.1 for eight in ten. About a quarter of those were measured as diffusivities, which we multiplied by our own heat capacities. For 19 oxide and nitride films the median was 0.8 too, but that range was 0.5 to 1.6, and it predicted the changes between one laboratory's films no better than assuming none. In–Zn and In–Ga–Zn oxides read 0.45 to 0.75, and no oxide of Hf or Zr could be checked. Other temperatures are nearly unchecked, and the cold values can be much lower still, as Si₃N₄'s was at 100 K.", "at_300_k_w_per_m_k": 0.914, "along_x_y_and_z_at_300_k_w_per_m_k": [0.886, 0.871, 0.984], "by_temperature_w_per_m_k": {"100 K": 0.434, "150 K": 0.617, "200 K": 0.749, "250 K": 0.844, "300 K": 0.914, "400 K": 1.0, "500 K": 1.06, "600 K": 1.09}}, "dielectric_response": {"method": "Perturbation theory in r²SCAN+rVV10 by our DFT code, on a shifted 2×2×2 mesh, with the ions' part from the harmonic modes at Γ. One soft mode can dominate that part in a cell.", "known_error": "These weren't themselves checked against measurements. In 356 oxide cells both constants were a median 2% above those of a method in VASP, whose static constant erred by about 25% against measured oxides. That one was 1.6 to 1.8 times too high for five of nine films with much La or Zr, and only 0.4 to 0.6 of the four highest measured constants, those of Nb₂O₅, SrTa₂O₆, LaLuO₃ and a bismuth borate.", "electronic_dielectric_constant": 3.23, "static_dielectric_constant": 10.5, "mean_born_charges_e": {"Al": 2.68, "N": -2.28, "O": -1.99, "Si": 3.14, "Y": 3.68}}, "run_times": ["r²SCAN+rVV10 relaxation, perturbation theory with a field and Allen–Feldman sums in our DFT code (102 atoms): 434 s on 16 vCPUs (AMD EPYC)."]}